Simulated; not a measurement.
{"series": "Core levels of the products of the adsorption of the methylaluminium chlorides on bare GaN(10-10)", "what_changes": "the number of Cl", "about": "These values are gathered from the members' own records, and the series may have further members that aren't given here. A pair of members is compared in the methods that have both. The methods disagree on it if two put it in opposite orders, each by more than any stated margin, and it's otherwise too close to tell if one is within that margin. Signs are counted likewise. A percentage is null where the mean size is within the margin. Agreement between methods doesn't show that they're right.", "quantities": [{"quantity": "Al 2p3/2 binding energy from the clean face's vacuum level, in eV", "methods_and_checks": ["Plane-wave PAW DFT in VASP 6.6.1, as the difference of total energies with and without a core hole, corrected on a surface for the hole's periodic images. Each functional takes the same structure, which r²SCAN+rVV10 in our DFT code relaxed, mostly from a learned potential's proposal. Each element's binding energies are tied to one measured line, so the functionals' agreement on their size shows little, and it's their changes between members that test them. The runs have a frozen core, and on our test molecules r²SCAN's 2p shifts of Al, Si, P and S were on average 6 to 7% larger than all-electron PySCF's, by up to 0.6 eV, and some metals' were off by as large a share or more. A small shift whose initial- and final-state parts nearly cancel can be off by a larger one. A member with unlike atoms of an element gives the sort that its note names. Unless the quantity names an element, that atom can be of another element from one member to the next, as the one that binds comes first. Outside metals each face has its own zero, its vacuum level, so a change of binding energy between faces includes that of their potentials, and spectra wouldn't show it as it stands. Members can differ in their site and coverage, and their own records have the known errors."], "members": [{"member": "AlMe3", "note": "2p3/2 of Al in CH3Al, bonded to C, and to 2 N and Ga of the surface; its sort is unchecked against measurements", "r²SCAN": 79.22, "HSE06": 79.17, "PBEsol": 79.12}, {"member": "AlMe2Cl", "note": "2p3/2 of Al in CH3AlCl, bonded to C and Cl, and to 2 N and Ga of the surface; its sort is unchecked against measurements", "r²SCAN": 78.9, "HSE06": 78.8, "PBEsol": 78.79}, {"member": "AlCl3", "note": "2p3/2 of Al in AlCl2, bonded to 2 Cl, and to 2 N and Ga of the surface; its sort is unchecked against measurements", "r²SCAN": 79.77, "HSE06": 79.67, "PBEsol": 79.57}], "agreement": {"margin": 0.1, "all methods": {"on_each_member's_sign": {"agree": 3, "disagree": 0}, "on_each_pair's_order": {"agree": 3, "disagree": 0}}, "HSE06 against r²SCAN": {"on_each_member's_sign": {"agree": 3, "disagree": 0}, "on_each_pair's_order": {"agree": 3, "disagree": 0}, "mean_difference": -0.0833, "mean_absolute_difference_as_percent_of_the_mean_size": 0.1, "mean_absolute_difference_in_changes_between_members_as_percent_of_their_mean_size": 5.7}, "PBEsol against r²SCAN": {"on_each_member's_sign": {"agree": 3, "disagree": 0}, "on_each_pair's_order": {"agree": 3, "disagree": 0}, "mean_difference": -0.137, "mean_absolute_difference_as_percent_of_the_mean_size": 0.2, "mean_absolute_difference_in_changes_between_members_as_percent_of_their_mean_size": 11.5}}}, {"quantity": "shift of the named atom's line from the free molecule's, in eV", "methods_and_checks": ["Plane-wave PAW DFT in VASP 6.6.1, as the difference of total energies with and without a core hole, corrected on a surface for the hole's periodic images. Each functional takes the same structure, which r²SCAN+rVV10 in our DFT code relaxed, mostly from a learned potential's proposal. Each element's binding energies are tied to one measured line, so the functionals' agreement on their size shows little, and it's their changes between members that test them. The runs have a frozen core, and on our test molecules r²SCAN's 2p shifts of Al, Si, P and S were on average 6 to 7% larger than all-electron PySCF's, by up to 0.6 eV, and some metals' were off by as large a share or more. A small shift whose initial- and final-state parts nearly cancel can be off by a larger one. A member with unlike atoms of an element gives the sort that its note names. Unless the quantity names an element, that atom can be of another element from one member to the next, as the one that binds comes first. Outside metals each face has its own zero, its vacuum level, so a change of binding energy between faces includes that of their potentials, and spectra wouldn't show it as it stands. Members can differ in their site and coverage, and their own records have the known errors."], "members": [{"member": "AlMe3", "note": "2p3/2 of Al in CH3Al, bonded to C, and to 2 N and Ga of the surface; counted from free AlMe3's Al bonded to 3 C; its sort is unchecked against measurements", "r²SCAN": -0.12, "HSE06": -0.13, "PBEsol": -0.2}, {"member": "AlMe2Cl", "note": "2p3/2 of Al in CH3AlCl, bonded to C and Cl, and to 2 N and Ga of the surface; counted from free AlMe2Cl's Al bonded to 2 C and Cl; its sort is unchecked against measurements", "r²SCAN": -1.55, "HSE06": -1.63, "PBEsol": -1.58}, {"member": "AlCl3", "note": "2p3/2 of Al in AlCl2, bonded to 2 Cl, and to 2 N and Ga of the surface; counted from free AlCl3's Al bonded to 3 Cl; its sort is unchecked against measurements", "r²SCAN": -2.87, "HSE06": -2.96, "PBEsol": -2.84}], "agreement": {"margin": 0.1, "all methods": {"on_each_member's_sign": {"agree": 3, "disagree": 0}, "on_each_pair's_order": {"agree": 3, "disagree": 0}}, "HSE06 against r²SCAN": {"on_each_member's_sign": {"agree": 3, "disagree": 0}, "on_each_pair's_order": {"agree": 3, "disagree": 0}, "mean_difference": -0.06, "mean_absolute_difference_as_percent_of_the_mean_size": 4.0, "mean_absolute_difference_in_changes_between_members_as_percent_of_their_mean_size": 2.9}, "PBEsol against r²SCAN": {"on_each_member's_sign": {"agree": 3, "disagree": 0}, "on_each_pair's_order": {"agree": 3, "disagree": 0}, "mean_difference": -0.0267, "mean_absolute_difference_as_percent_of_the_mean_size": 3.1, "mean_absolute_difference_in_changes_between_members_as_percent_of_their_mean_size": 4.0}}}, {"quantity": "C 1s binding energy from the clean face's vacuum level, in eV", "methods_and_checks": ["Plane-wave PAW DFT in VASP 6.6.1, as the difference of total energies with and without a core hole, corrected on a surface for the hole's periodic images. Each functional takes the same structure, which r²SCAN+rVV10 in our DFT code relaxed, mostly from a learned potential's proposal. Each element's binding energies are tied to one measured line, so the functionals' agreement on their size shows little, and it's their changes between members that test them. The runs have a frozen core, and on our test molecules r²SCAN's 2p shifts of Al, Si, P and S were on average 6 to 7% larger than all-electron PySCF's, by up to 0.6 eV, and some metals' were off by as large a share or more. A small shift whose initial- and final-state parts nearly cancel can be off by a larger one. A member with unlike atoms of an element gives the sort that its note names. Unless the quantity names an element, that atom can be of another element from one member to the next, as the one that binds comes first. Outside metals each face has its own zero, its vacuum level, so a change of binding energy between faces includes that of their potentials, and spectra wouldn't show it as it stands. Members can differ in their site and coverage, and their own records have the known errors."], "members": [{"member": "AlMe3", "note": "1s of C in CH3, bonded to 3 H, and to Ga of the surface; its sort is unchecked against measurements", "r²SCAN": 288.4, "HSE06": 288.35, "PBEsol": 288.52}, {"member": "AlMe2Cl", "note": "1s of C in CH3, bonded to 3 H, and to Ga of the surface; its sort is unchecked against measurements", "r²SCAN": 288.08, "HSE06": 288.02, "PBEsol": 288.21}], "agreement": {"margin": 0.1, "all methods": {"on_each_member's_sign": {"agree": 2, "disagree": 0}, "on_each_pair's_order": {"agree": 1, "disagree": 0}}, "HSE06 against r²SCAN": {"on_each_member's_sign": {"agree": 2, "disagree": 0}, "on_each_pair's_order": {"agree": 1, "disagree": 0}, "mean_difference": -0.055, "mean_absolute_difference_as_percent_of_the_mean_size": 0.0, "mean_absolute_difference_in_changes_between_members_as_percent_of_their_mean_size": 3.1}, "PBEsol against r²SCAN": {"on_each_member's_sign": {"agree": 2, "disagree": 0}, "on_each_pair's_order": {"agree": 1, "disagree": 0}, "mean_difference": 0.125, "mean_absolute_difference_as_percent_of_the_mean_size": 0.0, "mean_absolute_difference_in_changes_between_members_as_percent_of_their_mean_size": 3.1}}}, {"quantity": "shift from the substrate's own line, of a surface atom that the species has changed, in eV", "methods_and_checks": ["Plane-wave PAW DFT in VASP 6.6.1, as the difference of total energies with and without a core hole, corrected on a surface for the hole's periodic images. Each functional takes the same structure, which r²SCAN+rVV10 in our DFT code relaxed, mostly from a learned potential's proposal. Each element's binding energies are tied to one measured line, so the functionals' agreement on their size shows little, and it's their changes between members that test them. The runs have a frozen core, and on our test molecules r²SCAN's 2p shifts of Al, Si, P and S were on average 6 to 7% larger than all-electron PySCF's, by up to 0.6 eV, and some metals' were off by as large a share or more. A small shift whose initial- and final-state parts nearly cancel can be off by a larger one. A member with unlike atoms of an element gives the sort that its note names. Unless the quantity names an element, that atom can be of another element from one member to the next, as the one that binds comes first. Outside metals each face has its own zero, its vacuum level, so a change of binding energy between faces includes that of their potentials, and spectra wouldn't show it as it stands. Members can differ in their site and coverage, and their own records have the known errors."], "members": [{"member": "AlMe3", "note": "2p3/2 of surface Ga bonded to 3 N, and to C of the species; its sort is unchecked against measurements", "r²SCAN": 0.03, "HSE06": 0.03, "PBEsol": 0.03}, {"member": "AlMe2Cl", "note": "2p3/2 of surface Ga bonded to 3 N, and to C of the species; its sort is unchecked against measurements", "r²SCAN": 0.03, "HSE06": 0.03, "PBEsol": 0.02}, {"member": "AlCl3", "note": "2p3/2 of surface Ga bonded to 3 N, and to Cl of the species; the mean of 1 at 0.58 and 1 at 1.01 in r²SCAN; its sort is unchecked against measurements", "r²SCAN": 0.8, "HSE06": 0.84, "PBEsol": 0.73}], "agreement": {"margin": 0.1, "all methods": {"on_each_member's_sign": {"agree": 1, "disagree": 0, "too_close_to_tell": 2}, "on_each_pair's_order": {"agree": 2, "disagree": 0, "too_close_to_tell": 1}}, "HSE06 against r²SCAN": {"on_each_member's_sign": {"agree": 1, "disagree": 0, "too_close_to_tell": 2}, "on_each_pair's_order": {"agree": 2, "disagree": 0, "too_close_to_tell": 1}, "mean_difference": 0.0133, "mean_absolute_difference_as_percent_of_the_mean_size": 4.7, "mean_absolute_difference_in_changes_between_members_as_percent_of_their_mean_size": 5.2}, "PBEsol against r²SCAN": {"on_each_member's_sign": {"agree": 1, "disagree": 0, "too_close_to_tell": 2}, "on_each_pair's_order": {"agree": 2, "disagree": 0, "too_close_to_tell": 1}, "mean_difference": -0.0267, "mean_absolute_difference_as_percent_of_the_mean_size": 9.3, "mean_absolute_difference_in_changes_between_members_as_percent_of_their_mean_size": 9.1}}}, {"quantity": "Cl 2p3/2 binding energy from the clean face's vacuum level, in eV", "methods_and_checks": ["Plane-wave PAW DFT in VASP 6.6.1, as the difference of total energies with and without a core hole, corrected on a surface for the hole's periodic images. Each functional takes the same structure, which r²SCAN+rVV10 in our DFT code relaxed, mostly from a learned potential's proposal. Each element's binding energies are tied to one measured line, so the functionals' agreement on their size shows little, and it's their changes between members that test them. The runs have a frozen core, and on our test molecules r²SCAN's 2p shifts of Al, Si, P and S were on average 6 to 7% larger than all-electron PySCF's, by up to 0.6 eV, and some metals' were off by as large a share or more. A small shift whose initial- and final-state parts nearly cancel can be off by a larger one. A member with unlike atoms of an element gives the sort that its note names. Unless the quantity names an element, that atom can be of another element from one member to the next, as the one that binds comes first. Outside metals each face has its own zero, its vacuum level, so a change of binding energy between faces includes that of their potentials, and spectra wouldn't show it as it stands. Members can differ in their site and coverage, and their own records have the known errors."], "members": [{"member": "AlMe2Cl", "note": "2p3/2 of Cl in CH3AlCl, bonded to Al, and to Ga of the surface; its sort is unchecked against measurements", "r²SCAN": 204.48, "HSE06": 204.42, "PBEsol": 204.47}, {"member": "AlCl3", "note": "2p3/2 of Cl, bonded to Ga of the surface; its sort is unchecked against measurements", "r²SCAN": 203.06, "HSE06": 202.98, "PBEsol": 203.13}], "agreement": {"margin": 0.1, "all methods": {"on_each_member's_sign": {"agree": 2, "disagree": 0}, "on_each_pair's_order": {"agree": 1, "disagree": 0}}, "HSE06 against r²SCAN": {"on_each_member's_sign": {"agree": 2, "disagree": 0}, "on_each_pair's_order": {"agree": 1, "disagree": 0}, "mean_difference": -0.07, "mean_absolute_difference_as_percent_of_the_mean_size": 0.0, "mean_absolute_difference_in_changes_between_members_as_percent_of_their_mean_size": 1.4}, "PBEsol against r²SCAN": {"on_each_member's_sign": {"agree": 2, "disagree": 0}, "on_each_pair's_order": {"agree": 1, "disagree": 0}, "mean_difference": 0.03, "mean_absolute_difference_as_percent_of_the_mean_size": 0.0, "mean_absolute_difference_in_changes_between_members_as_percent_of_their_mean_size": 5.6}}}]}